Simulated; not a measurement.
{"formula": "NbVMn2", "space_group": "Pmma", "property": "plasma frequency and Fermi velocity", "method": {"name": "r²SCAN", "program": "The DFT code and BoltzTraP2 26.3.1", "known_error": "In our tests on 28 metals, its plasma frequencies missed the measured ones by 13% in the median and were mostly too high, most of all in the magnets Fe and FeSn, at 1.7 and 2.6 times the measured."}, "notes": ["BoltzTraP2 interpolated the bands from 306 irreducible k-points. The sums over the Fermi surface are at 300 K, without spin–orbit coupling. The plasma frequency is Drude's, unscreened. All electrons are taken to have one mean free path λ, which isn't calculated. Correlations that make electrons heavier are left out.", "These are the figures of the magnetic order that is given, and can change much with that order.", "The remaining notes are on the crystal's structure and ground state.", "r²SCAN can give a metal moments that are too large, or that the real one lacks, and can choose the wrong order."], "values": {"plasma_frequency_eV": 5.04, "rms_fermi_velocity_1e5_m_per_s": 4.53, "resistivity_times_mean_free_path_1e-16_ohm_m2": 9.4, "lowest_plasma_frequency_eV": 4.36, "highest_plasma_frequency_eV": 5.47, "resistivity_times_mean_free_path_along_best_axis_1e-16_ohm_m2": 7.87, "resistivity_times_mean_free_path_along_worst_axis_1e-16_ohm_m2": 12.2, "spin_polarisation_of_current_percent": 10}, "structure": {"cell": {"a": 4.297, "b": 3.038, "c": 8.782}, "sites": [["Nb", "2e", 0.25, 0, 0.1269], ["V", "2e", 0.25, 0, 0.6224], ["Mn", "2f", 0.25, 0.5, 0.3838], ["Mn", "2f", 0.25, 0.5, 0.8641]], "relaxed_in": "r²SCAN", "starting_structure": "a calculated one from the Alexandria database"}, "ground_state": {"method": "r²SCAN", "program": "dft", "energy_above_hull_meV_per_atom": 82, "magnetic_order": "ferrimagnetic"}, "notes_on_the_results": {"notes": ["The plasma frequency is 5.47 eV along b, 5.23 along a and 4.36 along c, with a root mean square of 5.04.", "The resistivity times λ is 7.87 × 10⁻¹⁶ Ω m² along b, 9.07 along a and 12.2 along c, with a harmonic mean of 9.40.", "The mean plasma frequency is 3.75 eV for the majority spin and 3.38 eV for the minority spin, which add in squares. In these sums the two spins have 0.40 and 0.27 states per eV and atom, with root-mean-square velocities of 4.36 and 4.77 × 10⁵ m/s. With one relaxation time, the current's spin polarisation is 10%, in favour of the majority spin."]}, "run_times": {"this_property": ["r²SCAN single point with band energies, 3 runs (8 atoms, 792 k-points, spin-polarised): from 18 s (bands at 130 k-points) to 41 s (bands at 306 k-points) on 16 vCPUs (Intel Xeon), summing to 88 s.", "BoltzTraP2, band interpolation and Boltzmann transport, 2 runs (8 atoms): 9 s (20 bands, 130 irreducible k-points) and 10 s (19 bands, 306 irreducible k-points) on 4 vCPUs (AMD EPYC).", "Together these used 25 vCPU-minutes."]}}